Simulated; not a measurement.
{"formula": "HfCoSn", "space_group": "P-62m", "property": "Mössbauer parameters", "of": {"nucleus": "119Sn"}, "method": {"name": "r²SCAN", "program": "dft", "known_error": "In our tests its isomer shifts missed 27 measured ones by 0.12 mm/s on average, and its splittings were typically a quarter off, and too large for tin(II)."}, "notes": ["The parameters are for atoms at rest. The splitting has the sign of eQVzz, for the excited nucleus's tabulated quadrupole moment Q of −132 mb (Stone, IAEA, INDC(NDS)-0833, 2021).", "The hyperfine field rests on the calculated magnetic order, leaves out its orbital and dipolar parts, and isn't given as a value. At Sb in Pd₂MnSb it was 15% too large (Phys. Rev. C 13, OSTI 7362589).", "The isomer shift is against CaSnO₃ or SnO₂, from the density at the nucleus by a straight line that is fitted to measured shifts. How well it ranks similar crystals hasn't been tested.", "Spin–orbit coupling is left out, which can move the gradients at and beside Hf and Sn. In our tests it moved some heavy elements' by next to nothing, and Bi's in Bi₂Se₃ by over half.", "The gradients are those of the magnetic state, whose order, uneven filling of the orbitals or slight distortion can give a site a gradient or an asymmetry that the structure's symmetry forbids.", "The remaining notes are on the crystal's structure and ground state.", "r²SCAN puts the magnetic metals Cr, Fe and Co too low in energy beside many of their compounds, so one that has been made can seem unstable, most of all where that element is among its competing phases.", "r²SCAN can give a metal moments that are too large, or that the real one lacks, and can choose the wrong order."], "structure": {"cell": {"a": 7.109, "c": 3.543}, "sites": [["Hf", "3f", 0.3942, 0, 0], ["Co", "1a", 0, 0, 0], ["Co", "2d", "1/3", "2/3", 0.5], ["Sn", "3g", 0.7349, 0, 0.5]], "relaxed_in": "r²SCAN", "starting_structure": "a calculated one from the Materials Project"}, "values": {"sites": {"Sn": {"isomer_shift_mm_per_s": 1.47, "quadrupole_splitting_mm_per_s": 0.37, "Vzz_1e21_V_per_m2": -4.35, "asymmetry": 0.49, "Vzz_axis": "at right angles to c", "contact_hyperfine_field_T": null}}}, "ground_state": {"method": "r²SCAN", "program": "dft", "energy_above_hull_meV_per_atom": 13, "magnetic_order": "antiferromagnetic"}, "notes_on_the_results": {"notes": ["At Sn the calculation gives a contact hyperfine field of zero.", "By Löwdin's projections, Sn's valence shell holds 1.28 s and 3.09 p electrons, of which the p orbital along the axis of Vzz holds 1.09 electrons, and the two across it 1.00 each on average. These counts move charge from anions to cations, so they compare only between sites with like neighbours, and to about 0.03 electron. So small an imbalance says little about the gradient. In a few test crystals an s electron was worth about +3.6 mm/s of shift, and a p electron −0.4.", "The remaining notes are on the crystal's structure and ground state.", "The crystal's relaxation began in space group P-62c with 18 atoms in the primitive cell, and ended within 0.03 Å of the higher symmetry of space group P-62m."]}, "run_times": {"this_property": ["r²SCAN single point with electric field gradients, 2 runs (18 atoms, spin-polarised): 77 s (7×7×7 k-mesh) and 2.5 min (9×9×9 k-mesh) on 16 vCPUs (AMD EPYC).", "r²SCAN single point (18 atoms, 7×7×7 k-mesh, spin-polarised): 2.6 min on 16 vCPUs (Intel Xeon).", "Together these used 1.7 vCPU-hours."]}}